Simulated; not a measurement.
{"formula": "CH2HgN5", "space_group": "P2_1/c", "property": "band gap", "method": {"name": "HSE06, without phonons or spin–orbit coupling, but for the values that name the coupling", "program": "dft"}, "notes": ["The change that spin–orbit coupling makes to the gap is from HSE06 made self-consistent with it.", "Coordinates of k are in the reciprocal axes of the conventional cell."], "structure": {"cell": {"a": 5.073, "b": 13.016, "c": 6.613, "beta": 104.12}, "sites": [["Hg", "4e", 0.0498, 0.0948, 0.031], ["C", "4e", 0.4349, 0.7218, 0.2381], ["N", "4e", 0.2422, 0.1726, 0.6271], ["N", "4e", 0.3063, 0.2265, 0.1504], ["N", "4e", 0.2864, 0.6347, 0.1874], ["N", "4e", 0.3406, 0.6828, 0.6942], ["N", "4e", 0.4519, 0.1193, 0.7199], ["H", "4e", 0.1215, 0.6406, 0.0631], ["H", "4e", 0.3904, 0.5675, 0.1956]], "relaxed_in": "r²SCAN+rVV10", "starting_structure": "a measured one from the Crystallography Open Database"}, "values": {"band_gap_eV": 4.46, "gap_type": "indirect", "valence_top_at": "zone-boundary point k = (0.5, 0, 0)", "conduction_bottom_at": "Γ", "least_direct_gap_eV": 4.63, "least_direct_gap_at": "Γ", "band_gap_with_spin_orbit_eV": 4.47, "least_direct_gap_with_spin_orbit_eV": 4.59}, "ground_state": {"method": "r²SCAN+rVV10", "program": "dft", "energy_above_hull_meV_per_atom": 256, "band_gap_eV": 3.6, "band_gap_with_spin_orbit_eV": 3.6, "magnetic_order": "none"}, "notes_on_the_results": {"on_the_method": {"known_error": "In our tests on crystals other than halides to which it gave 4 to 6 eV, HSE06 missed 14 measured band gaps by 0.4 eV on average, nearly always too narrow, and 28 edges of absorption by as much, either way."}}, "run_times": {"this_property": ["HSE06 single point with band energies (36 atoms, 12 k-points, bands at 10 k-points): 38 s on 16 vCPUs (AMD EPYC).", "HSE06 single point (36 atoms, 12 k-points): 27 s on 16 vCPUs (AMD EPYC).", "HSE06+SOC single point (36 atoms, 12 k-points): 1.8 min on 16 vCPUs (AMD EPYC).", "Together these used 46 vCPU-minutes."]}}